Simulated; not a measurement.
{"formula": "AlPaGeO6", "space_group": "P-31c", "property": "electric field gradients and quadrupole couplings", "method": {"name": "r²SCAN", "program": "dft", "known_error": "In our tests on 74 crystals, 83 quadrupole couplings of various elements lay typically 10% from the measured ones, and within 25% four times in five, though small ones can be far off."}, "notes": ["The gradients are for atoms at rest. Vzz is the tensor's principal value of largest size. A coupling is the size of eQVzz/h, for the isotope's tabulated quadrupole moment Q (Stone, IAEA, INDC(NDS)-0833, 2021). The gradients are calculated with harder PAW data than usual, which can change the gradients at elements other than Pa by about a tenth.", "Spin–orbit coupling is left out, which can move the gradients at and beside Pa. In our tests it moved some heavy elements' by next to nothing, and Bi's in Bi₂Se₃ by over half.", "The remaining notes are on the crystal's structure and ground state.", "Few compounds of Pa have been made, so a missing competing phase is likelier than usual.", "Where empty 5f levels set the gap, that in r²SCAN can be far narrower than a hybrid functional's, and we haven't tested it against measurement.", "With spin–orbit coupling a gap in r²SCAN is usually too narrow, so it needn't be nearer the real one than the gap without."], "caution": "Some of these results are doubtful; see the notes after them.", "structure": {"cell": {"a": 4.904, "c": 9.528}, "sites": [["Al", "2c", "1/3", "2/3", 0.25], ["Pa", "2b", 0, 0, 0], ["Ge", "2d", "2/3", "1/3", 0.25], ["O", "12i", 0.0016, 0.3588, 0.6401]], "relaxed_in": "r²SCAN", "starting_structure": "a calculated one from the Alexandria database"}, "values": {"sites": {"Al": {"Vzz_1e21_V_per_m2": 0.38, "asymmetry": 0.0, "isotope": "27Al", "quadrupole_coupling_size_MHz": 1.35, "highest_NQR_line_MHz": 0.406}, "Pa": {"Vzz_1e21_V_per_m2": -36.7, "asymmetry": 0.0, "Vzz_axis": "along c"}, "Ge": {"Vzz_1e21_V_per_m2": 0.96, "asymmetry": 0.0, "isotope": "73Ge", "quadrupole_coupling_size_MHz": 4.57, "highest_NQR_line_MHz": 0.761}, "O": {"Vzz_1e21_V_per_m2": 5.64, "asymmetry": 0.92, "isotope": "17O", "quadrupole_coupling_size_MHz": 3.49, "highest_NQR_line_MHz": 0.935}}}, "ground_state": {"method": "r²SCAN", "program": "dft", "energy_above_hull_meV_per_atom": 6, "magnetic_order": "none"}, "notes_on_the_results": {"notes": ["Where the asymmetry is near 1, Vzz's sign and axis say little."]}, "run_times": {"this_property": ["r²SCAN single point with electric field gradients (18 atoms, 256 k-points, 800 eV cutoff): 42 s on 4 vCPUs (Intel Xeon)."]}}